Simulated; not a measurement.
{"formula": "TaMn3Ni12", "space_group": "P4/mmm", "property": "magnetocrystalline anisotropy and orbital moments", "method": {"name": "r²SCAN with spin–orbit coupling, in the projected form, by second variation, summed by tetrahedra", "program": "dft", "known_error": "On 20 ferromagnetic metals in our tests, given their measured structures and orders, it had the measured easy direction for 16 and the anisotropy constant within a factor of two for 10, but another order can reverse its sign. r²SCAN has no unique form for spins that can tilt. On 60 random magnets with small cells, in the DFT code but with smearing, older PAW data and coarser k-meshes, the spin–orbit part in its multicollinear form, which we trust less, differed from the projected form's by a median of 21%, and had the other sign for 6. In the projected form, second variation came within 10% of self-consistent runs for 56 of the 58 of those that had both."}, "notes": ["These values belong to the calculated collinear order, which may well not be the real one, and another order would have others.", "The anisotropy is for 0 K, and includes the dipolar energy. We haven't tested the orbital moments against measurements.", "An element's sites are numbered as they come in the structure.", "The remaining notes are on the crystal's structure and ground state.", "r²SCAN can give a metal moments that are too large, or that the real one lacks, and can choose the wrong order."], "caution": "Some of these results are doubtful; see the notes after them.", "structure": {"cell": {"a": 3.581, "c": 14.233}, "sites": [["Ta", "1a", 0, 0, 0], ["Mn", "1b", 0, 0, 0.5], ["Mn", "2g", 0, 0, 0.2555], ["Ni", "1c", 0.5, 0.5, 0], ["Ni", "1d", 0.5, 0.5, 0.5], ["Ni", "2h", 0.5, 0.5, 0.2512], ["Ni", "4i", 0, 0.5, 0.1277], ["Ni", "4i", 0, 0.5, 0.3768]], "relaxed_in": "r²SCAN", "starting_structure": "a calculated one from the Alexandria database"}, "values": {"anisotropy_constant_MJ_per_m3": -0.053, "anisotropy_energy_meV_per_magnetic_atom": -0.006, "easy_plane_at_right_angles_to": "c", "direction_is_clear_of_the_k_point_error": false, "spin_magnetisation_T": 1.05, "orbital_moments_μB": {"spins along c": {"Ta": 0.005, "Mn1": 0.012, "Mn2": 0.015, "Ni2": 0.039, "Ni3": 0.033, "Ni4": 0.014, "Ni5": 0.038}, "spins along a": {"Ta": 0.01, "Mn1": 0.012, "Mn2": 0.015, "Ni2": 0.039, "Ni3": 0.035, "Ni4": 0.011, "Ni5": 0.037}}}, "ground_state": {"method": "r²SCAN", "program": "dft", "energy_above_hull_meV_per_atom": 8, "magnetic_order": "ferromagnetic", "kind_of_order_is_decided_in_this_method": false}, "notes_on_the_results": {"notes": ["Spin–orbit coupling is added to the collinear state by second variation. In r²SCAN the spin moments within atomic spheres are Ta −0.06, Mn1 3.55, Mn2 3.64, Ni2 0.75, Ni3 0.68, Ni4 0.28, Ni5 0.75 μB. The magnetic atoms are taken to be those of Mn1, Mn2, Ni2, Ni3 and Ni5.", "The spins come out lying in the plane at right angles to c. Along c they cost 0.0060 meV per magnetic atom more, so K = −0.053 MJ/m³, to within about 0.033 from the k-points and how they are summed. K is too near its error, so which direction is easier isn't settled.", "In meV per magnetic atom, the energy along a less that along c is made of +0.0028 from spin–orbit coupling in second variation with smearing, +0.0075 from removing the smearing and −0.0163 from the dipolar fields between the atoms (without a sample's shape). Half the change in each element's spin–orbit energy is Ta −0.0185, Mn +0.0023, Ni +0.0185. That splits what two elements cause together equally between them, and would add up to the first part if second order were exact. The shares leave out what removing the smearing adds, so they are at best a rough guide to which element causes the anisotropy.", "Orbital moments are means over a site's atoms, projected on orthogonalised (Löwdin) atomic orbitals, in second variation, and positive where parallel to the atom's spin.", "The anisotropy field 2|K|/M would be 0.126 T, but no field, magnetic hardness or energy product is given as a value, since K's sign isn't settled.", "The elements' parts nearly cancel, so second variation may be far off a self-consistent result.", "The dipolar part is summed over the spin density of the run without spin–orbit coupling. It leaves out each atom's field on itself, taking an atom to be all the points that lie nearest to it. With touching spheres as the atoms, it would be −0.0162 meV per magnetic atom, in place of −0.0163.", "In its projected form, r²SCAN sees the spin density only along the direction that is being tested, so a tilt of the spins away from that direction has no exchange field.", "The finest k-mesh has 2,904 points. The directions' energies are summed on it by tetrahedra, which have no smearing but converge more slowly with the k-mesh. The density, the spin and orbital moments and the elements' shares have a Gaussian smearing of 0.1 eV. The PAW data and the cutoff, of 528 eV, are the defaults of the DFT code.", "The remaining notes are on the crystal's structure and ground state.", "The magnetic order is undecided, since the lowest states are too close to rank with confidence."]}, "run_times": {"this_property": ["r²SCAN single point (16 atoms, 363 k-points, spin-polarised): 26 s on 8 vCPUs (Intel Xeon).", "NumPy and SciPy, dipolar sum over the spin density: 6 s on 8 vCPUs (Intel Xeon).", "r²SCAN single point with force-theorem magnetic anisotropy, continued from the converged state (16 atoms, 363 k-points, 2,904-point k-mesh for the non-self-consistent bands, spin-polarised): 5.3 min on 8 vCPUs (Intel Xeon).", "Together these used 47 vCPU-minutes."]}}